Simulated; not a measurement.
{"guest": "O", "face": "CoSi₂(111)", "about": "O in place of Si, from the face inwards. That bears on whether it gathers at the face of a growing film of CoSi2, or is buried in it. The face was cut from the crystal with a = 5.35 Å, with Si outermost. ", "method": "Plane-wave PAW DFT in VASP 6.6.1, with its usual datasets at 450 eV. rev-vdW-DF2 made the structures, from the proposals of the learned potential PET-MAD. RPBE, BEEF-vdW and r²SCAN+rVV10 are single points on those, with all lengths scaled to each one's own lattice. The face is an ideal one, in a small cell with no other defect, and energies are electronic unless they say otherwise. The slab is Co16Si32, 10.7 Å thick with its lowest 12 atoms held, in a cell of 0.50 nm² by 24.3 Å. Its k-mesh is 3×3 for structures and 5×5 for energies, which are extrapolated from a Gaussian smearing of 0.2 eV, and have a dipole correction. The slab's runs have no spin, and each state was tested for a magnet from one start in rev-vdW-DF2. Against rev-vdW-DF2's, lengths are +0.7% in RPBE, +0.2% in BEEF-vdW, -0.7% in r²SCAN+rVV10. The guest is counted from H2O less H2, in the gas, and the atom that it replaces from solid Si, which needn't be in equilibrium with this compound.", "search": "One Si atom was replaced in each of 4 of its planes. At each site, PET-MAD relaxed 32 starts up to 1.5 Å off the site, and DFT the lowest one or two that stayed within 2.4 Å of it and left the other atoms on theirs. Any structure in which whole planes of the film had slid was set aside, even if lower, since these values are for the unfaulted film. The guest may be lower between the atoms, on top of the face, or where a neighbour has filled the site, none of which is sought here, and nor is any barrier.", "known_errors": ["Our check against measurements, mostly quoted ones, had only lone atoms in pure metals, with no halogen and only two on a lattice site. It added the interstitials' zero-point energies. For the deepest H's energy against the enthalpy of solution in the bulk, in 14 cases (H), rev-vdW-DF2 was off by a mean 0.11 eV (24% of their mean size), and by 21% in the changes between them, which met our mark. The first figure is 42% in RPBE, 52% in BEEF-vdW and 23% in r²SCAN+rVV10. For the face's state against the deepest, beside the enthalpy of segregation, in 15 cases (C, S, Si and H), rev-vdW-DF2 was off by a mean 0.29 eV (23% of their mean size), and by 56% in the changes between them, which missed our mark. The first figure is 25% in RPBE, 25% in BEEF-vdW and 30% in r²SCAN+rVV10. Those on a lattice site were off by 0.70 eV (50%) and 0.75 eV (79%), against measurements that we had marked beforehand as weak.", "In random samples, the differences between a case's states and tops moved by a mean 0.01 eV (1% of their mean size) and at most 0.10 eV, in 174 cases, with two more k-points each way in rev-vdW-DF2. Lone atoms' formation energies then moved by a mean 0.01 eV (1% of their mean size) and at most 0.14 eV, in 171 cases. The Bader charges' grid wasn't tested.", "Our DFT code, a second code with its own datasets, differed on the energies between states and tops by a mean 0.02 eV (1% of their mean size) and at most 0.14 eV, in 122 cases, and in r²SCAN+rVV10 by a mean 0.02 eV (1% of their mean size) and at most 0.15 eV, in 122 cases. It didn't repeat the formation energies.", "On lattice sites, a larger slab moved those differences in rev-vdW-DF2 by a mean 0.11 eV (13% of their mean size) and at most 0.53 eV, in 18 cases, and the formation energies by a mean 0.09 eV (5% of their mean size) and at most 0.59 eV, in 20 cases.", "Between the atoms, a larger slab moved those differences in rev-vdW-DF2 by a mean 0.08 eV (4% of their mean size) and at most 0.37 eV, in 9 cases, and the formation energies by a mean 0.05 eV (4% of their mean size) and at most 0.20 eV, in 9 cases.", "With three times the starts, on the same potential, 1 of 119 states and 1 of 15 tops were new or over 0.05 eV lower."], "sites": [{"site_under_the_outermost_atoms_Å": 0.0, "the_guest_lies": "beside or over the vacancy, rather than in it", "formation_energy_eV": {"rev-vdW-DF2": 1.42, "RPBE": 1.64, "BEEF-vdW": 1.39, "r²SCAN+rVV10": 1.51, "range": "0.25 eV, 17% of their mean size", "signs": "agree"}, "energy_over_that_at_6.1_Å_eV": {"rev-vdW-DF2": -1.28, "RPBE": -1.41, "BEEF-vdW": -1.4, "r²SCAN+rVV10": -1.6, "range": "0.32 eV, 22% of their mean size", "signs": "agree"}, "in_rev-vdW-DF2": {"move_off_the_site_Å": 0.95, "height_over_the_clean_face's_outermost_atoms_Å": -0.32, "nearest_neighbours_Å": {"Si": [1.73], "Co": [1.92, 1.92]}, "bader_charge_e": -1.26, "largest_move_of_a_film_atom_Å": 0.14, "it_and_its_neighbours_Å": "O 0.00 0.00 -0.32; Si -1.15 -0.66 -1.43; Co -1.04 1.57 -0.68; Co 0.84 -1.69 -0.68"}}, {"site_under_the_outermost_atoms_Å": 1.5, "the_guest_lies": "in the site", "formation_energy_eV": {"rev-vdW-DF2": 3.5, "RPBE": 3.98, "BEEF-vdW": 3.61, "r²SCAN+rVV10": 3.98, "range": "0.48 eV, 13% of their mean size", "signs": "agree"}, "energy_over_that_at_6.1_Å_eV": {"rev-vdW-DF2": 0.8, "RPBE": 0.94, "BEEF-vdW": 0.83, "r²SCAN+rVV10": 0.87, "range": "0.14 eV, 16% of their mean size", "signs": "agree"}, "in_rev-vdW-DF2": {"move_off_the_site_Å": 0.07, "height_over_the_clean_face's_outermost_atoms_Å": -1.46, "nearest_neighbours_Å": {"Co": [2.17, 2.22, 2.26, 2.33], "Si": [2.59, 2.64]}, "bader_charge_e": -0.9, "largest_move_of_a_film_atom_Å": 0.15, "it_and_its_neighbours_Å": "O 0.00 0.00 -1.46; Co -0.07 0.00 -3.63; Co 1.80 -1.08 -0.74; Co -0.07 2.14 -0.74; Co -1.93 -1.08 -0.73; Si 1.85 1.11 -0.02; Si -0.07 -2.22 -0.03"}}, {"site_under_the_outermost_atoms_Å": 4.5, "the_guest_lies": "beside or over the vacancy, rather than in it", "formation_energy_eV": {"rev-vdW-DF2": 2.68, "RPBE": 3.03, "BEEF-vdW": 2.76, "r²SCAN+rVV10": 3.09, "range": "0.41 eV, 14% of their mean size", "signs": "agree"}, "energy_over_that_at_6.1_Å_eV": {"rev-vdW-DF2": -0.02, "RPBE": -0.02, "BEEF-vdW": -0.02, "r²SCAN+rVV10": -0.02, "range": "0.00 eV, of values near zero", "signs": "too near zero to tell"}, "in_rev-vdW-DF2": {"move_off_the_site_Å": 1.11, "height_over_the_clean_face's_outermost_atoms_Å": -5.14, "nearest_neighbours_Å": {"Si": [1.68], "Co": [1.98, 1.99]}, "bader_charge_e": -1.33, "largest_move_of_a_film_atom_Å": 0.15, "it_and_its_neighbours_Å": "O 0.00 0.00 -5.14; Si 1.18 -0.68 -6.12; Co -0.86 0.50 -6.85; Co 1.15 -0.65 -3.65"}}, {"site_under_the_outermost_atoms_Å": 6.1, "the_guest_lies": "beside or over the vacancy, rather than in it", "formation_energy_eV": {"rev-vdW-DF2": 2.7, "RPBE": 3.05, "BEEF-vdW": 2.79, "r²SCAN+rVV10": 3.11, "range": "0.41 eV, 14% of their mean size", "signs": "agree"}, "in_rev-vdW-DF2": {"move_off_the_site_Å": 1.06, "height_over_the_clean_face's_outermost_atoms_Å": -5.42, "nearest_neighbours_Å": {"Si": [1.68], "Co": [1.97, 1.98]}, "bader_charge_e": -1.33, "largest_move_of_a_film_atom_Å": 0.19, "it_and_its_neighbours_Å": "O 0.00 0.00 -5.42; Si 0.00 -1.36 -4.45; Co 0.00 1.01 -3.73; Co 0.00 -1.31 -6.91"}}], "doubts": ["Some of these results are doubtful; see the notes after them."], "notes_on_the_results": {"doubts": ["The state at 1.5 Å isn't the lowest that was found. A structure with the guest over 2.4 Å from the site lies 1.65 eV lower, in rev-vdW-DF2 on the structures' mesh, and such structures weren't sought for themselves.", "The state at 4.5 Å isn't the lowest that was found. A structure with whole planes of the film slid sideways lies 0.51 eV lower, in rev-vdW-DF2 on the structures' mesh, and such structures weren't sought for themselves.", "The state at 6.1 Å isn't the lowest that was found. A structure with whole planes of the film slid sideways lies 0.51 eV lower, in rev-vdW-DF2 on the structures' mesh, and such structures weren't sought for themselves."]}, "run_times": ["rev-vdW-DF2 single points on a crystal at several volumes in VASP, 2 runs (2 to 3 atoms): 390 to 395 s each on 16 vCPUs (AMD EPYC).", "RPBE single points on a crystal at several volumes in VASP, 2 runs (2 to 3 atoms): 23 to 37 s each on 16 vCPUs (AMD EPYC).", "BEEF-vdW single points on a crystal at several volumes in VASP, 2 runs (2 to 3 atoms): 395 to 445 s each on 16 vCPUs (AMD EPYC).", "r²SCAN+rVV10 single points on a crystal at several volumes in VASP, 2 runs (2 to 3 atoms): 148 to 367 s each on 16 vCPUs (AMD EPYC).", "a search with the learned potential PET-MAD, 5 runs (48 atoms): 49 to 266 s each on 16 vCPUs (AMD EPYC).", "rev-vdW-DF2 relaxation of a slab in VASP, with the learned potential PET-MAD choosing the steps, 11 runs (48 atoms): 280 to 1,233 s each on 16 vCPUs (AMD EPYC, Intel Xeon).", "rev-vdW-DF2 single point on a slab in VASP, with Bader's charges by critic2, 5 runs (48 atoms): 373 to 617 s each on 16 vCPUs (AMD EPYC).", "RPBE, BEEF-vdW and r²SCAN+rVV10 single points on a slab in VASP, 5 runs (48 atoms): 1,334 to 2,087 s each on 16 vCPUs (AMD EPYC, Intel Xeon).", "rev-vdW-DF2 test for spin in VASP, 5 runs (48 atoms): 543 to 796 s each on 16 vCPUs (AMD EPYC, Intel Xeon).", "rev-vdW-DF2 relaxation of a molecule, and its single points in four functionals, in VASP, 2 runs (2 to 3 atoms): 132 to 209 s each on 16 vCPUs (AMD EPYC)."]}